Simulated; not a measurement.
{"film": "amorphous In–Ga–Zn oxide (In:Ga:Zn = 2:1:2)", "defect": "an oxygen vacancy", "method": "Plane-wave PAW DFT in VASP 6.6.1, with the potentials In_d, Ga_d_GW, Zn, O and H, at 450 eV, in a periodic amorphous cell of about 72 metal atoms, made self-consistent at the one k-point (¼, ¼, ¼). Each run begins with a rough one in PBEsol, which in a charged cell gives a BRMIX warning, as it starts from neutral atoms. Every run is a single point at a structure that r²SCAN relaxed in our DFT code, in a cell that a learned potential had quenched. A defect's structure is a minimum from a search about one site. It needn't be the lowest there, nor its charge the stable one. The cell has one defect for about 100 O, and a uniform background cancels any charge. Its O are matched to the perfect film's by the least movement, which also names any vacant site, and a distance from the defect is from the nearest of that site and its H. r²SCAN and LAK are meta-GGAs, and HSE06 is a screened hybrid. A shift is a core electron's binding energy, as XPS sees it, less its element's mean in the perfect cell. An initial-state shift has no hole, and is that of the depth of r²SCAN's 1s level, for the metals too. A shift with the hole comes from the cost in total energy of taking an electron from one atom's O 1s, In 3d, Ga 2p or Zn 2p shell and out of the cell, while the valence electrons relax, without spin, and the atoms and the other core electrons are held. That cost less the 1s level's depth is set against its mean over eight O, or two atoms of that metal, drawn at random from the perfect cell, and the difference is added to the initial-state shift. A defect's cell is aligned with the perfect one on the levels of the half of the atoms that lie furthest from the defect. The atoms described are any hydroxyl's O, the nearest metal to any H on metal and, where electrons are trapped, the nearby metal or pair of metals whose spheres gain most s electrons in r²SCAN. Beside an H, those must also match the metals that hold the electrons in our DFT code. If that leaves no O or no metal, the most changed one is added, which is that within 4 Å whose 1s level the defect moves most, up or down. In, Ga and Zn count as bonded to O within 2.65, 2.35 and 2.5 Å, and to H within 2.45, 2.2 and 2.25, and H to O within 1.3.", "film's_making": "The film is modelled by 7 cubic, periodic and stoichiometric cells of 161 atoms, with no surface and no hydrogen of their own. A learned potential cooled each from a melt, at 10 K/ps from 1,900 to 700 K, at no pressure. 1 more of this film's cells was dropped for beginning to crystallise. r²SCAN relaxed the cells to zero pressure, though a cube keeps a shear stress of about 1 GPa, and aged them: it put a vacancy (neutral, and +2) or a proton at each O, or a hydride beside each metal atom, relaxed, undid that and relaxed again, and kept any form that was over 0.04 eV lower with no O–O or metal–metal bond. A wider search can still find lower ones. A sputtered or ALD film isn't made so, and its structure may differ.", "known_errors": "An initial-state shift can have the wrong sign beside a defect: in our first 450 or so defects, r²SCAN's hole added 0.4 to 1.0 eV at a hydroxyl, and took 0.3 to 1.0 eV from a metal with trapped electrons, 0.2 ± 0.1 from a hydride's metal and 0.1 ± 0.2 from an O beside a vacancy. Beside a charged defect that was alone, with no free carriers, the shifts would be roughly 0.2 eV higher for each positive charge and lower for each negative one, which can be 100% of them, and that isn't added. The few drawn atoms leave the zero of the shifts with a hole unsure by about 0.04 eV, or 8% of a shift of 0.5 eV. In five defects' cells, a cutoff of 600 eV or four k-points moved r²SCAN's shifts by at most 0.01 eV, or 2% of their mean size. Between gases, such shifts were within about 5% of those of PySCF with all electrons, though each metal had only two or three gases. No larger cell was tried, and no second code has repeated a film.", "lab_check": "Against hydroxyls' measured O 1s shifts in eight crystalline hydroxides and oxyhydroxides, r²SCAN's were 14% (0.16 eV) off on average, mostly too small, which passes our bar of 25%. LAK's and HSE06's were 12% off. In amorphous InGaZnO₄, ZnGa₂O₄ and ZnAl₂O₄, seven separations of O 1s from a metal's line, less the same in that metal's own oxide, were 92% (0.23 eV) off in r²SCAN, which misses that bar, though the sources themselves scatter by 0.1 to 0.3 eV. The shifts of metal–metal bonds in GaSe and InSe had the right sign and were 33% too small, but are too few for a test. No shift at a vacancy or a hydride was checked.", "series": "XPS shifts: oxygen vacancies in amorphous In–Ga–Zn oxide (In:Ga:Zn = 2:1:2)", "cell": {"name": "cell 3, site 140", "atoms_with_no_defect": "In28 Ga14 Zn28 O91", "side_Å": 12.62, "film's_density_g/cm³": 6.03}, "charge": "0", "metals_about_the_vacant_site_in_the_perfect_film": "In2Zn2", "atoms_within_4_Å_of_the_defect_or_described_below,_by_their_numbers_in_this_cell,_xyz_in_Å": "the vacant site: 0.00 0.00 0.00; Zn 47: -1.02 -0.34 -1.18; Zn 58: 0.53 -1.59 0.34; In 26: 1.31 1.41 -0.16; O 93: -2.29 0.98 -0.32; In 23: -1.58 1.01 1.81; O 157: 0.11 2.22 1.61; O 130: 2.40 0.54 1.54; O 146: -0.14 -0.41 2.93; O 89: 1.65 -2.15 -1.22; O 145: 0.54 2.29 -1.98; O 77: -0.73 -2.95 1.06; O 92: -2.57 -1.71 -0.96; Ga 30: 1.71 -0.64 2.82; O 122: 1.84 -2.25 1.71; O 152: -1.23 -1.10 -3.09; Zn 69: -1.31 -1.96 2.60; O 124: 3.00 0.97 -1.58; O 113: -2.80 -0.70 2.04; Zn 61: 0.30 -2.31 -2.74; Zn 46: -3.60 -0.62 0.22; Zn 67: 3.27 -0.99 -1.56; O 106: 1.35 -0.06 -3.52; Ga 37: -2.73 2.69 -0.91; Ga 39: 1.93 1.70 -3.06", "about_this_form": ["In r²SCAN this form's highest filled level lies 0.3 to 0.7 eV under the conduction edge. "], "atoms": [{"line": "O 1s of atom 146", "is": "the most changed O within 4 Å", "neighbours_(and_how_many_O_each_metal_has)": "Ga at 1.87 Å (5 O), Zn at 1.97 Å (4 O), In at 2.23 Å (5 O), In at 2.31 Å (6 O)", "from_the_defect_Å": 2.96, "in_the_perfect_film": "Ga at 1.91 Å (5 O), Zn at 1.99 Å (4 O), In at 2.17 Å (5 O), In at 2.30 Å (6 O)", "moved_from_there_Å": 0.08, "initial-state_shift_in_r²SCAN_eV": 0.06, "of_which_the_change_from_the_perfect_film_eV": -0.24, "shift_with_the_hole_eV": {"r²SCAN": 0.01, "LAK": 0.01, "HSE06": 0.01}}, {"line": "Zn 2p of atom 47", "is": "a metal with a share of the trapped electrons", "neighbours": "O at 2.02, 2.07 and 2.08 Å; nearest metal Zn at 2.51 Å", "from_the_defect_Å": 1.6, "in_the_perfect_film": "O at 1.93, 1.95, 2.00 and 2.08 Å; nearest metal Zn at 2.89 Å", "moved_from_there_Å": 0.36, "s_electrons_gained_in_r²SCAN": 0.06, "initial-state_shift_in_r²SCAN_eV": 0.94, "of_which_the_change_from_the_perfect_film_eV": 0.43, "shift_with_the_hole_eV": {"r²SCAN": 0.24, "LAK": 0.2, "HSE06": 0.21}}, {"line": "In 3d of atom 26", "is": "a metal with a share of the trapped electrons", "neighbours": "O at 2.16, 2.20, 2.25, 2.27 and 2.28 Å; nearest metal Ga at 2.98 Å", "from_the_defect_Å": 1.94, "in_the_perfect_film": "O at 2.16, 2.16, 2.17, 2.21, 2.22 and 2.29 Å; nearest metal Ga at 2.97 Å", "moved_from_there_Å": 0.23, "s_electrons_gained_in_r²SCAN": 0.04, "initial-state_shift_in_r²SCAN_eV": 0.3, "of_which_the_change_from_the_perfect_film_eV": 0.36, "shift_with_the_hole_eV": {"r²SCAN": -0.17, "LAK": -0.18, "HSE06": -0.2}}], "other_atoms_within_4_Å": {"columns": "the atom (and its neighbours), its distance from the defect in Å, its initial-state shift in r²SCAN, and the change in that from the perfect film, in eV", "rows": ["Zn 58 (3 O, was 4 O) 1.71 0.72 0.84", "O 93 (InGaZn2) 2.51 0.45 0.09", "In 23 (6 O) 2.61 0.20 0.20", "O 157 (In3Zn) 2.74 0.38 0.18", "O 130 (In2GaZn) 2.91 0.06 0.00", "O 89 (GaZn3) 2.97 0.44 -0.15", "O 145 (InGaZn) 3.07 -0.46 -0.03", "O 77 (InZn3) 3.22 -0.22 -0.10", "O 92 (In2Zn2) 3.23 -0.02 0.02", "Ga 30 (5 O) 3.36 -0.12 -0.10", "O 122 (GaZn3) 3.37 -0.20 -0.05", "O 152 (InZn3) 3.50 0.21 -0.22", "Zn 69 (4 O) 3.51 -0.16 -0.12", "O 124 (InGaZn2) 3.52 -0.02 -0.16", "O 113 (In2Zn2) 3.54 0.01 -0.14", "Zn 61 (4 O) 3.60 0.02 -0.12", "Zn 46 (4 O) 3.66 0.29 -0.05", "Zn 67 (4 O) 3.76 -0.27 -0.11", "O 106 (Ga2Zn) 3.77 -0.20 -0.11", "Ga 37 (4 O) 3.94 -0.14 -0.06", "Ga 39 (5 O) 4.00 -0.10 -0.09"]}, "initial-state_shifts_in_r²SCAN_of_the_cell's_90_O": {"mean_change_from_the_perfect_film_of_the_13_within_4_Å_eV": -0.07, "greatest_eV": {"here": 0.59, "at_the_same_sites_in_the_perfect_film": 0.59}, "number_over_+0.8_eV": {"here": 0, "at_the_same_sites_in_the_perfect_film": 0}}, "mean_seconds_for_one_hole_on_16_vCPUs,_with_the_last_two_starting_from_r²SCAN's_orbitals": {"the start in PBEsol": 208, "r²SCAN": 414, "LAK": 500, "HSE06": 2512}, "run_times": ["r²SCAN ground state, with core levels and field gradients, in VASP, 2 runs (160 to 161 atoms): 429 to 564 s each on 16 vCPUs (AMD EPYC).", "single points with a core hole in r²SCAN, then LAK, then HSE06, in VASP, 3 runs (160 atoms): 3,514 to 3,861 s each on 16 vCPUs (AMD EPYC, Intel Xeon).", "LAK ground state, with core levels and field gradients, in VASP (160 atoms): 498 s on 16 vCPUs (Intel Xeon).", "HSE06 ground state, with core levels and field gradients, in VASP (160 atoms): 3,324 s on 16 vCPUs (AMD EPYC)."]}